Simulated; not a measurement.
{"formula": "Ba2Ag5Zn4", "space_group": "C2/m", "property": "relaxed structure and formation energy", "method": {"name": "r²SCAN", "program": "dft", "known_error": "On alloys and other crystals with few anions or none in our tests, it missed measured formation enthalpies by 0.05 eV per atom and volumes by 1.5% on average. Its competing phases and elements may have used any of our builds. Put on one zero, their energies agreed within 0.13 meV per atom in nine of ten, but about one magnetic run in fifty ended in another state."}, "notes": ["A learned potential took the relaxation's first steps, and DFT finished it. No distortion of lower symmetry was looked for, except any that an order of spins or orbitals brings, so the crystal may be unstable against one.", "The hull is built from a list of measured and predicted phases of these elements, in the same method. Most of those were relaxed by a learned potential and then loosely by DFT, which in a few left the potential's cell as it was.", "In our tests the cohesive energies of 22 transition metals missed by 0.4 eV per atom on average, and a compound carries its elements' errors in proportion.", "The states at the Fermi level are averaged over about 0.1 eV.", "A label such as Ag1 counts that element's sites, in the structure's order.", "The formation energy is relative to bcc Ba, fcc Ag and hcp Zn.", "Our list of phases has no other structure of this formula, so none was compared."], "structure": {"cell": {"a": 13.375, "b": 5.842, "c": 8.438, "beta": 128.48}, "sites": [["Ba", "4i", 0.282, 0, 0.7186], ["Ag", "2a", 0, 0, 0], ["Ag", "8j", 0.0462, 0.2447, 0.7554], ["Zn", "4i", 0.2266, 0, 0.0669], ["Zn", "4i", 0.3858, 0, 0.4364]], "relaxed_in": "r²SCAN", "before_relaxation": {"source": "a calculated one from the Alexandria database", "space_group": "C2/m", "cell": {"a": 13.405, "b": 5.926, "c": 8.6, "beta": 128.65}, "sites": [["Ba", "4i", 0.2818, 0, 0.7202], ["Ag", "2a", 0, 0, 0], ["Ag", "8j", 0.0437, 0.2453, 0.7539], ["Zn", "4i", 0.2273, 0, 0.0648], ["Zn", "4i", 0.3828, 0, 0.4353]]}}, "values": {"formation_energy_eV_per_atom": -0.157, "energy_above_hull_meV_per_atom": 79, "cohesive_energy_eV_per_atom": 2.37, "band_gap_eV": 0.0, "states_at_fermi_level_per_eV_per_atom": 0.39, "unenhanced_sommerfeld_coefficient_mJ_per_K2_per_mol_of_atoms": 0.93, "density_g_per_cm3": 6.92, "volume_Å3_per_atom": 23.46, "magnetic_order": "none", "dimensions_of_bonding": 3, "is_polar": false, "nearest_neighbours_Å": {"Zn–Zn": 2.45, "Ag–Zn": 2.62, "Ba–Zn": 3.41}, "neighbours": {"Ba": "6 Zn at 3.41 to 3.48 Å and 10 Ag at 3.65 to 3.93 Å", "Ag1": "2 Zn at 2.72 Å, 4 Ag at 2.88 Å and 4 Ba at 3.75 Å", "Ag2": "4 Zn (2 at 2.62, 1 at 2.74 and 1 at 2.84 Å), 3 Ag (1 at 2.86, 1 at 2.88 and 1 at 2.98 Å) and 4 Ba at 3.65 to 3.93 Å [1 more Ag at 3.67 Å]", "Zn1": "1 Zn at 2.45 Å, 5 Ag (2 at 2.62, 1 at 2.72 and 2 at 2.84 Å) and 3 Ba (1 at 3.45 and 2 at 3.48 Å) [2 more Zn at 3.33 Å]", "Zn2": "2 Zn at 2.45 and 2.53 Å, 4 Ag (2 at 2.62 and 2 at 2.74 Å) and 3 Ba (2 at 3.41 and 1 at 3.42 Å)"}, "lowest_mixture_of_other_formulas": [{"formula": "BaAg3Zn2", "space_group": "Cmcm", "share_of_atoms": 0.674, "formation_energy_eV_per_atom": -0.225, "structure_is_from": "OQMD"}, {"formula": "BaAg2", "space_group": "P6/mmm", "share_of_atoms": 0.176, "formation_energy_eV_per_atom": -0.291, "structure_is_from": "the Materials Project"}, {"formula": "BaZn13", "space_group": "Fm-3c", "share_of_atoms": 0.15, "formation_energy_eV_per_atom": -0.216, "structure_is_from": "the Materials Project"}], "energy_above_that_mixture_meV_per_atom": 79}, "notes_on_the_results": {"notes": ["The BaAg₂ in the mixture lies 7 meV per atom below a measured form, which is in space group Imma (COD 2009180).", "No lower state came from starting with parallel spins."]}, "run_times": {"relaxation_and_ground_state": ["The learned potential PET-MAD, first guess at the structure, which DFT may not use (11 atoms): 11 s on 4 vCPUs (AMD EPYC).", "r²SCAN single point, 2 runs (11 atoms): 26 s (36 k-points, spin-polarised) and 30 s (144 k-points, light settings) on 4 vCPUs (Intel Xeon).", "r²SCAN single point, 3 runs (11 atoms): from 6 s (144 k-points, spin-polarised, light settings) to 14 s (360 k-points) on 16 vCPUs, summing to 28 s.", "r²SCAN relaxation (11 atoms, 180 k-points, 5 steps): 17 s on 16 vCPUs (Intel Xeon).", "r²SCAN single point with band energies (11 atoms, 180 k-points, bands at 258 k-points): 23 s on 16 vCPUs (Intel Xeon).", "Together these used 23 vCPU-minutes."]}}